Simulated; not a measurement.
{"step": "SiCl3F* → SiCl3* + F*", "face": "MnP-type RhSi(011)", "about": "Part of a network of reactions for the thermal atomic layer deposition of RhSi on itself. The slab was cut from the crystal at rev-vdW-DF2's lattice (a = 5.570, b = 3.107, c = 6.393 Å), and is 7.0 Å thick, with its lowest 50% of atoms held and Si outermost. In rev-vdW-DF2 it had the lowest surface energy of 38 endings of 9 low-index faces that aren't polar, each in its smallest cell, at chemical potentials midway between those of the film's equilibria with its two neighbouring solids. In rev-vdW-DF2's tests of this slab with Cl, CO and an adatom, a finer k-mesh than the energies' moved an energy of adsorption by up to 0.02 eV (1.2%), and more held layers by 0.05 eV (3.8%), where the percentages are of those energies' mean size. The film is taken to be this form of the crystal, though it may grow in another, or be amorphous.", "method": "Plane-wave PAW DFT in our DFT code. rev-vdW-DF2 made the structures and vibrations, from starts that learned potentials proposed, and r²SCAN+rVV10, optB88-vdW and RPBE are single points on those structures. optB88-vdW is close kin to rev-vdW-DF2, so their agreement shows little, and RPBE has no dispersion, so it binds large fragments too weakly. A star marks what is adsorbed. Each fragment is alone in its cell on a clean face, where a film that grows is crowded and rough. Energies are electronic, with no zero-point energy unless they say so. The slab is Rh48Si48, with its lowest 48 atoms held, in a cell of 1.58 nm² by 25 Å, with a dipole correction. Its k-mesh is 2×2 shifted for structures and 2×2 shifted for energies, which are extrapolated from a Gaussian smearing of 0.2 eV. Each energy had a search for lower electronic states. rev-vdW-DF2's also tested for a magnet, and the other methods have spin only where it found one. Wavenumbers are with the slab held still, so by the reduced mass the stretch of a bond to one of its atoms is too low, by up to about half where that atom is much the lighter. Reactants and products are each at their lowest found, and apart, from runs that aren't among those timed here. For a metal complex that any cycle doses, a whole silane, H2, O2, O3 and N2O, that is only among the forms in which it lands from the gas. Free molecules and solids were relaxed in rev-vdW-DF2 too, in cells and meshes of their own, and each method has one cutoff for them and the slab. Atoms count as bonded within 1.22 times the sum of their covalent radii plus 0.1 Å, and hollows of different stacking aren't told apart.", "search": "The learned potential PET-MAD began 18 scans and 40 guesses with the bonds half made, and refined the lowest, which it also tried at 24 other places. Another learned potential climbed from 32 copies of the lowest tops. DFT tried 3 of the lowest paths, and a lower one may exist. Moves between sites and conformers are taken to be faster than the step. One calculator jumped between all these structures, which is the likely cause of any warning on its trajectory's energy.", "known_errors": ["Against 15 barriers of small molecules on Ru, Rh, Ir and NiAl, derived from measurements (three are those of functionals that match molecular beams, one of them RPBE), the mean absolute error was 0.41 eV (46% of the mean size) in rev-vdW-DF2, 0.50 (55%) in r²SCAN+rVV10, 0.35 (39%) in optB88-vdW and 0.16 (18%) in RPBE. On average rev-vdW-DF2 put the 7 from the gas 0.56 eV (77%) too low, the 5 splittings on the surface 0.29 eV (31%) too low and the 3 recombinations 0.28 eV (22%) too high. In rev-vdW-DF2, 29 differences between them of over 0.2 eV (0.87 on average) were 58% off, and 86% had the right sign. So rev-vdW-DF2 missed our pass mark (0.2 eV and 25%, with differences under 50% off and 85% right in sign). RPBE met it. Trends between faces are barely tested. No measured case had a halogen, a precursor or a large ligand, or was on Mo or a silicide.", "A random 162 steps were searched again on PET-MAD alone, about three times as hard and from another seed. In rev-vdW-DF2 its top was over 0.1 eV lower (about 14% of a typical barrier) in 24, and that much higher in 11. Only 10 of the lower ones were converged saddles that lead to the products, and those were at most 0.5 eV lower.", "As a test of the program alone, VASP made r²SCAN+rVV10 single points on the same structures for 1099 steps of smaller fragments without spin. Its barriers differed from our DFT code's by a mean 0.004 eV (0.6% of their mean size), and by at most 0.03."], "outcome": "The top is a saddle that was converged on DFT's forces, with a negative curvature along its mode. DFT relaxations from its two sides gave the structures before and after it. Those could stop at 0.05 eV/Å, so either may be a shelf and no true minimum.", "top_above_the_reactants_eV": {"rev-vdW-DF2": 0.86, "r²SCAN+rVV10": 0.93, "optB88-vdW": 0.9, "RPBE": 1.26, "range": "0.40 eV, 41% of their mean size (0.07 eV without RPBE)"}, "top_above_the_free_molecule_eV": {"rev-vdW-DF2": 0.44, "r²SCAN+rVV10": 0.45, "optB88-vdW": 0.37, "RPBE": 1.53, "range": "1.16 eV, 166% of their mean size (0.08 eV without RPBE)", "signs": "agree"}, "reaction_energy_eV": {"rev-vdW-DF2": -1.15, "r²SCAN+rVV10": -1.18, "optB88-vdW": -1.1, "RPBE": -0.74, "range": "0.44 eV, 42% of their mean size (0.08 eV without RPBE)", "signs": "agree"}, "rates": {"about": "By transition-state theory, at kT/h over the highest in free energy of the top and the two sides, with no tunnelling, diffusion or count of equivalent paths. Where two fragments meet, a constant is per site, and is to be multiplied by both coverages. The adsorbate's atoms vibrate harmonically on a rigid slab, with imaginary modes and those under 50 cm⁻¹ raised to that, which understates the entropy of what is loosely bound.", "°C": [200, 300, 400], "forward": {"rev-vdW-DF2_zero_point_change_to_the_top_eV": -0.03, "rev-vdW-DF2_prefactor_over_the_top_at_300_°C_per_s": "9.7e+11", "log10_rate_constant_per_s": {"rev-vdW-DF2": [3.1, 4.7, 5.8], "r²SCAN+rVV10": [2.3, 4.0, 5.2], "optB88-vdW": [2.6, 4.3, 5.5], "RPBE": [-1.2, 1.2, 2.8], "range": [4.3, 3.5, 3.0], "range_without_RPBE": [0.8, 0.7, 0.6]}}, "backward": {"rev-vdW-DF2_zero_point_change_to_the_top_eV": 0.0, "rev-vdW-DF2_prefactor_over_the_top_at_300_°C_per_s": "3.5e+12", "log10_rate_constant_per_s": {"rev-vdW-DF2": [-8.9, -5.1, -2.5], "r²SCAN+rVV10": [-9.9, -6.0, -3.2], "optB88-vdW": [-8.8, -5.0, -2.4], "RPBE": [-8.8, -5.0, -2.4], "range": [1.1, 1.0, 0.8], "range_without_RPBE": [1.1, 1.0, 0.8]}}, "from_the_gas": {"about": "Of an ideal gas that is trapped at every collision, and then either leaves or takes this step, on 15 sites a nm².", "collisions_per_site_and_s_at_10_Pa": [6500.0, 5900.0, 5500.0], "log10_chance_per_collision": {"rev-vdW-DF2": [-9.1, -8.1, -7.3], "r²SCAN+rVV10": [-9.1, -8.1, -7.4], "optB88-vdW": [-8.3, -7.5, -6.8], "RPBE": [-20.7, -17.7, -15.5], "range": [12.4, 10.2, 8.7], "range_without_RPBE": [0.8, 0.6, 0.6]}}}, "in_rev-vdW-DF2": {"apart": {"SiCl3F*": "no bond to the slab", "SiCl3*": "Si to 1 Rh", "F*": "F to 1 Si"}, "along_the_path": {"before": {"eV_against_the_top_on_the_structures_mesh": -0.82, "parting_F1–Si2_Å": 1.59, "bonded": "no bond to the slab"}, "top": {"eV_against_the_top_on_the_structures_mesh": 0.0, "parting_F1–Si2_Å": 1.66, "bonded": "Cl to 1 Rh"}, "after": {"eV_against_the_top_on_the_structures_mesh": -2.5, "parting_F1–Si2_Å": 3.7, "bonded": "F to 1 Si; Si to 2 Rh; Cl to 1 Si"}}, "at_the_top": {"bonds_to_the_slab_Å": {"Cl3–Rh(s)": [2.75]}, "own_bonds_Å": {"F1–Si2": 1.66, "Si2–Cl3": 2.14, "Si2–Cl4": 2.07, "Si2–Cl5": 2.07}, "bader_charge_e": -0.3, "bader_charges_e": {"F1": -0.88, "Si2": 2.69, "Cl3": -0.68, "Cl4": -0.71, "Cl5": -0.72}, "work_function_eV": {"clean": 4.84, "with_it": 5.1}, "d_band_centre_of_the_bonded_atoms_when_clean_eV": -2.07, "largest_move_of_a_slab_atom_Å": 0.12, "wavenumbers_cm-1": "132i 26 38 49 61 103 142 173 180 235 286 367 454 536 686", "structure_Å": "F1 0.00 0.00 2.17; Si2 1.13 -1.20 2.42; Cl3 1.66 -3.24 2.09; Cl4 0.57 -1.49 4.40; Cl5 2.91 -0.15 2.39; Rh(s) 2.72 -3.33 -0.45"}}, "notes": ["SiCl3F* is taken as it lands from the gas, with no full bond from its Si to the slab. A form with one may be much lower, and may be the one in which it lands on another face.", "Past the top further bonds part, to give SiCl2* + Cl* + F*, so the path doesn't end at the equation's products, and any backward rate follows only from detailed balance.", "In RPBE the reactant lies above the free molecule at this structure, so that method's rates here mean little."], "run_times": ["a search for a fragment's poses with the learned potential PET-MAD (101 atoms): 655 s on 16 vCPUs (AMD EPYC).", "a search for a step's saddles with the learned potential PET-MAD (101 atoms): 1,969 s on 16 vCPUs (AMD EPYC).", "rev-vdW-DF2 search for a saddle and its ends in our DFT code, with the learned potential PET-MAD choosing the steps, 2 runs (101 atoms): 1,773 to 2,157 s each on 16 vCPUs (AMD EPYC, Intel Xeon).", "rev-vdW-DF2 relaxation of a slab in our DFT code (96 atoms): 34 s on 16 vCPUs (AMD EPYC).", "rev-vdW-DF2 single point on a slab in our DFT code, with a search for lower electronic states, 3 runs (96 to 101 atoms): 30 to 352 s each on 16 vCPUs (AMD EPYC, Intel Xeon).", "r²SCAN+rVV10 single point on a slab in our DFT code, with a search for lower electronic states, 2 runs (96 to 101 atoms): 137 to 138 s each on 16 vCPUs (AMD EPYC).", "optB88-vdW single point on a slab in our DFT code, with a search for lower electronic states, 2 runs (96 to 101 atoms): 26 to 33 s each on 16 vCPUs (AMD EPYC).", "RPBE single point on a slab in our DFT code, with a search for lower electronic states, 2 runs (96 to 101 atoms): 19 to 70 s each on 16 vCPUs (AMD EPYC, Intel Xeon).", "searches for saddles and their ends with a learned potential, and not DFT (101 atoms): 18 s on one shared H100.", "rev-vdW-DF2 force constants of an adsorbate by finite differences in our DFT code (101 atoms): 572 s on 16 vCPUs (AMD EPYC)."]}